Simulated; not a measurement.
{"formula": "NiCu3", "space_group": "Cmmm", "property": "surface energy and work function", "of": {"face": "(0 0 1)", "termination": "half a plane of NiCu, with 2 Cu at 1.26 Å beneath it as cut"}, "method": {"name": "r²SCAN on a slab", "program": "dft", "known_error": "In our r²SCAN tests, work functions were 0.2 eV too low on average and up to 0.7 (37 faces of 16 crystals), and five elements' mean surface energies within 21% of measurement; compounds' are untested."}, "notes": ["The slab has no spin, so any moment that Ni would take up at the face is left out.", "The surface stress is rough: in our test on one face of a metal, it went from 0.8 to 1.9 N/m with the mesh and the thickness.", "The cut leaves half of one plane on each side, and a face that ends in a whole plane can have very different values.", "The cut breaks 39.7 Cu–Cu (2.50 to 2.52 Å), 22.7 Ni–Cu (2.50 Å) and 5.7 Ni–Ni (2.52 Å) bonds per nm², for the two new faces together.", "The slab is bare and stoichiometric. A learned potential (PET-OMat) chose its cut and starting positions, from which r²SCAN relaxed it. A reconstruction may have been missed, and no other thickness was tried."], "structure": {"cell": {"a": 5.038, "b": 7.007, "c": 2.521}, "sites": [["Ni", "2a", 0, 0, 0], ["Cu", "2b", 0.5, 0, 0], ["Cu", "4f", 0.25, 0.25, 0.5]], "relaxed_in": "r²SCAN", "starting_structure": "a calculated one from the Alexandria database", "slab": {"atoms": 48, "thickness_A": 15.1, "surface_cell": {"a": 5.04, "b": 7.01, "gamma": 90.0}}}, "values": {"surface_energy_J_per_m2": 2.03, "work_function_eV": 4.5, "tensile_surface_stress_averaged_over_directions_N_per_m": 1.8, "outer_atoms_move_out_from_slab_middle_A": {"Ni": -0.23, "Cu": -0.14}}, "ground_state": {"method": "r²SCAN", "program": "dft", "energy_above_hull_meV_per_atom": 24, "magnetic_order": "none"}, "notes_on_the_results": {"notes": ["Another cut of this face gives 2.05 J/m², as the mean of its two sides."]}, "run_times": {"this_property": ["The learned potential PET-OMat, first guess at the structure, which DFT may not use (4 atoms): 7 s on 4 vCPUs (AMD EPYC).", "The learned potential PET-OMat, screening and relaxations of candidate slabs, 4 runs (at most 112 atoms): from 23 s (1 face) to 78 s (12 faces) on 16 vCPUs, summing to 2.6 min.", "r²SCAN relaxation in a fixed cell, 4 runs (cell with vacuum): from 29 s (24 atoms, 81 k-points, 4 steps) to 80 s (48 atoms, 48 k-points, 5 steps) on 16 vCPUs (Intel Xeon), summing to 2.9 min.", "r²SCAN single point, 5 runs: from 25 s (8 atoms, 2,288 k-points) to 81 s (48 atoms, 88 k-points, cell with vacuum) on 16 vCPUs (Intel Xeon), summing to 4.5 min.", "r²SCAN single point, 3 runs (4 atoms): from 31 s (4,394 k-points) to 75 s (4,598 k-points) on 4 vCPUs (Intel Xeon), summing to 2.6 min.", "Together these used 2.8 vCPU-hours.", "These runs were for 4 cuts of its faces together."]}}